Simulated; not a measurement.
{"formula": "AlWO4", "space_group": "C2/m", "property": "point defect", "of": {"defect": "O vacancy", "site": ["O", "8j", 0.1503, 0.2539, 0.3021]}, "method": {"name": "r²SCAN supercell at one k-point, searched from several starting structures in PBEsol, corrected for its size, and set against HSE06's band edges", "program": "VASP 6.6.1, with our DFT code for the band edges and the permittivity, and pydefect 0.10.1 for the correction", "known_error": "Seven anion vacancies' levels were 0.6 eV from measured ones on average; formation energies were 0.5 eV off for Schottky and Frenkel pairs, nearly all in halides, and a like calculation of neutral oxygen vacancies was 0.8 eV off."}, "notes": ["The remaining notes are on the crystal's structure and ground state.", "The gap in r²SCAN is typically 20 to 30% too narrow, by our tests."], "caution": "Some of these results are doubtful; see the notes after them.", "values": {"host_band_gap_eV": 2.34, "stable_charges": [2, 1], "further_charges_may_be_stable": true, "transition_levels": [{"charges": "+2/+1", "above_valence_band_eV": null, "below_conduction_band_eV": null}], "formation_energy_with_fermi_level_at_valence_band_top_eV": {"+2": -0.73, "+1": null}, "formation_energy_with_fermi_level_in_mid_gap_eV": 1.6, "growth_for_these_energies": {"favours_the_defect": "most", "chemical_potentials_from_elements_at_0_K_eV": {"O": -3.19}, "in_equilibrium_with": ["elemental W", "solid Al₂O₃ from the Materials Project"]}, "opposite_growth": {"chemical_potentials_from_elements_at_0_K_eV": {"O": -2.72}, "in_equilibrium_with": ["solid Al₂O₃ from the Materials Project", "solid W₁₇O₄₇ from the Materials Project"], "adds_to_formation_energy_eV": 0.46}}, "structure": {"cell": {"a": 9.112, "b": 5.72, "c": 4.56, "beta": 92.32}, "sites": [["Al", "4i", 0.2395, 0, 0.511], ["W", "4g", 0, 0.2721, 0], ["O", "4i", 0.0978, 0, 0.8001], ["O", "4i", 0.3851, 0, 0.2226], ["O", "8j", 0.1503, 0.2539, 0.3021]], "relaxed_in": "r²SCAN", "starting_structure": "a measured one from the Crystallography Open Database"}, "ground_state": {"method": "r²SCAN", "program": "our DFT code", "energy_above_hull_meV_per_atom": 0, "magnetic_order": "none"}, "notes_on_the_results": {"notes": ["Charges from +2 to −2 were calculated, in a supercell of 96 atoms whose images lie 10.8 Å apart. There, at one mean-value k-point, away from Γ, VASP relaxed 13 defect structures with PBEsol, and then, with r²SCAN, the best at each charge that the defect held. A relaxation stops, often at its first step in the second functional, once it is predicted to gain under 4 meV more in the first or 8 meV in the second, and that gain is counted. One that runs out of steps may have up to 50 meV left. The size correction (after Kumagai and Oba) uses a static permittivity of 9 to 31 by axis. Of three sites it is on the one that is lowest at a charge of 0, by 0.06 and 0.07 eV in PBEsol. Its other charges were started only there, and on another site its levels may differ.", "Aligned by the mean electrostatic potential, HSE06's valence-band top lies 0.64 eV below r²SCAN's, and its conduction-band bottom 0.28 eV above r²SCAN's, whose gap is 1.41 eV with the supercell's settings. These values leave out spin–orbit coupling, which narrows the ground state's gap by 0.02 eV. Unless it is said below, a deep level stays put while those edges move, so its depth changes by that edge's shift.", "The level (+2/+1) isn't settled: at a charge of +1, its electron might trap itself in so polar a crystal, and no distortion that would trap it was calculated. It isn't known whether the defect can turn negative.", "At a charge of +2, its 2 nearest Al (at first 1.91 Å away) move about 0.25 Å outwards, and its nearest W (at first 1.91 Å away) moves about 0.3 Å outwards.", "These further numbers aren't settled. With a calculated band mass of 3.5 free-electron masses, a hydrogen-like model would bind the electron at a charge of +1 by roughly 0.51 eV, though it doesn't hold for so tight an orbit.", "A separate search, for the crystal's doping limits, found this defect lower, with a formation energy at the valence-band top of −3.73 eV at a charge of +5, −2.92 eV at +4, 4.67 eV at −1 and 7.55 eV at −2, though perhaps on another site. So a stable charge or a level may be missing or wrong here. Whether a charge more negative than +1 is stable isn't known, since that turns on an energy that this method can't give.", "These numbers aren't settled, and are only for information. With the Fermi level at the valence-band top, the formation energy came out at 1.35 eV or less at a charge of +1 and 3.57 eV or less at 0. A bound isn't a run's energy, but that of the next charge with a weakly bound carrier added.", "O₂ is taken as no richer than at 1000 K and 1 bar, and all else is at 0 K. With the Fermi level less than 0.37 eV above the valence-band top its energy is below zero, so it would form until it had pushed the Fermi level back."]}, "run_times": {"this_property": ["Our DFT code, r²SCAN single point (12 atoms, 80 k-points): 4 s on 4 vCPUs (AMD EPYC).", "Our DFT code, HSE06 single point with band energies (12 atoms, 126 k-points, bands at 4 k-points): 43 s on 16 vCPUs (AMD EPYC).", "Our DFT code, r²SCAN single point with band energies (12 atoms, 189 k-points, bands at 4 k-points): 7 s on 4 vCPUs (AMD EPYC).", "Our DFT code, r²SCAN DFPT Γ-point phonons, permittivity and Born charges with their ground state (12 atoms, 192 k-points, 256-point k-mesh for the field's response in a reduced basis): 5.9 min on 16 vCPUs (AMD EPYC).", "pydefect, finite-size charge corrections, 9 runs: 2 to 3 s each on 4 vCPUs (Intel Xeon), summing to 22 s.", "Its runs, timed or not, include those on the perfect crystal, and any on an element, but not those behind its hull of competing phases."]}}